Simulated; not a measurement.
{"formula": "Li5SnAs3", "space_group": "C2/c", "property": "optical response and colour of a metal", "method": {"name": "r²SCAN", "program": "dft", "known_error": "In our tests on 21 metals, its reflectance near 633 nm missed the measured one by 4 percentage points in the median, but by 19 to 28 in copper, TiN and AuAl₂, and in an earlier test by 38 in VN."}, "notes": ["The spectrum is that of independent particles, without local fields or spin–orbit coupling. The free electrons' damping isn't calculated, but taken as 0.1 eV. The transitions between bands are smeared by 0.1 eV, and their lifetimes, which would smooth peaks and dips, are left out.", "A reflectance is a flat surface's at normal incidence, and the colour is that of its mirror reflection in daylight. They and ε are means over polarisations. The film is free-standing and has that mean ε, and the sunlight is AM1.5G. The sphere is far smaller than the wavelength, and a value for a range is a mean over photon energy. The dip is the lowest clear local minimum from 390 to 750 nm, and its place is only rough."], "caution": "Some of these results are doubtful; see the notes after them.", "values": {"unscreened_plasma_energy_of_free_electrons_eV": null, "polarisation_of_plasmon_and_onset": "none, as they are those of the mean ε", "lowest_plasmon_eV": null, "interband_onset_eV": null, "reflectance_percent": {"450 nm": 26, "550 nm": 27, "633 nm": 29, "650 nm": 29}, "permittivity_at_633_nm": {"ε1": 6.4, "ε2": 6.2}, "dip_in_reflectance": {"wavelength_nm": 440, "reflectance_percent": 26}, "interband_ε2": {"0.5 eV": 13, "0.75 eV": 9.5, "1 eV": 7.4, "1.25 eV": 6.6, "1.5 eV": 6.0, "2 eV": 6.0, "3 eV": 5.0, "5 eV": 10}, "colour_CIELAB": {"L*": 59, "a*": 0, "b*": 2, "C*": 2}, "sunlight_absorbed_by_an_opaque_piece_percent": 70, "daylight_through_a_10_nm_film_percent": 55, "width_of_hyperbolic_range_eV": 0.0, "absorption_of_a_small_sphere_in_water_um2_per_um3": {"400 to 700 nm": 11, "700 to 1350 nm": 6.4}, "mean_interband_ε2_from_800_to_2500_nm": 8.0}, "structure": {"cell": {"a": 13.707, "b": 6.168, "c": 8.762, "beta": 108.36}, "sites": [["Li", "4e", 0, 0.2484, 0.25], ["Li", "8f", 0.163, 0.2583, 0.5717], ["Li", "8f", 0.1694, 0.2541, 0.0882], ["Sn", "4e", 0, 0.7335, 0.25], ["As", "4a", 0, 0, 0], ["As", "8f", 0.1663, 0.4901, 0.8275]], "relaxed_in": "r²SCAN", "starting_structure": "a calculated one from the Alexandria database"}, "ground_state": {"method": "r²SCAN", "program": "dft", "energy_above_hull_meV_per_atom": 9, "magnetic_order": "none"}, "notes_on_the_results": {"notes": ["In this method it is a semimetal, whose few free carriers depend on how the Fermi level is smeared. Their plasma energy comes out about 1.1 eV (1.5 along c, 0.9 along b and 0.7 perpendicular to the bc plane), which is too rough to count as a value, and the plasmon gets none either.", "Up to 8 eV, the mean ε₂ of the transitions between bands has a local peak of 11 at 4.5 eV. It is already over 1 at 0.3 eV, the lowest energy that is looked at, so no onset is given.", "The absorption of a small sphere of it in water has no strong, clear peak between 0.5 and 5 eV, but rises to 41 μm² per μm³ by 5 eV. The sphere's plasmon needs ε₁ near −3.5 and a small ε₂.", "From 5.30 eV to 5.58 eV, ε₁ is negative for one polarisation and positive for another, and that is the widest of several such stretches. But to count as hyperbolic it has to be larger in size than ε₂ in both, and no such range is 0.05 eV wide. Within that stretch it comes nearest at 5.47 eV, where ε is −1.2 + 11i nearly perpendicular to the bc plane and 1.3 + 11i along b.", "The remaining notes are on the crystal's structure and ground state.", "The ground state's bands, in r²SCAN, touch or overlap only slightly, and that functional can close a real gap."]}, "run_times": {"this_property": ["r²SCAN single point with independent-particle optics (18 atoms, 200 k-points, 100-point k-mesh for the optics, 176 bands, k·p interpolation between the k-points): 59 s on 16 vCPUs (Intel Xeon)."]}}